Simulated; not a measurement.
{"formula": "La8Sb3P3", "space_group": "C2", "property": "Mössbauer parameters", "of": {"nucleus": "121Sb"}, "method": {"name": "r²SCAN+rVV10", "program": "dft", "known_error": "In our tests its isomer shifts missed 16 measured ones by 0.5 mm/s on average, and its quadrupole couplings missed 83 measured ones of various elements, three of them Sb's, by 10% in the median."}, "notes": ["The parameters are for atoms at rest. Velocities are for the γ ray of 37.13 keV. The coupling is eQVzz, for the ground level's tabulated quadrupole moment Q of −543 mb (Stone, IAEA, INDC(NDS)-0833, 2021). A site's number counts its element's sites in the structure's order.", "The hyperfine field rests on the calculated magnetic order, leaves out its orbital and dipolar parts, and isn't given as a value. At Sb in Pd₂MnSb it was 15% too large (Phys. Rev. C 13, OSTI 7362589).", "The isomer shift is against InSb, from the density at the nucleus by a straight line that is fitted to the measured shifts of 16 sites. In our tests that line put InSb itself at +0.47 mm/s, and not at zero. How well it ranks similar crystals hasn't been tested.", "Spin–orbit coupling is left out, which can move the gradients at and beside Sb. In our tests it moved some heavy elements' by next to nothing, and Bi's in Bi₂Se₃ by over half.", "The gradients are those of the magnetic state, whose order, uneven filling of the orbitals or slight distortion can give a site a gradient or an asymmetry that the structure's symmetry forbids."], "caution": "The crystal's structure or ground state is in some doubt; see the notes after the results.", "values": {"sites": {"Sb1": {"isomer_shift_mm_per_s": 1.26, "quadrupole_coupling_mm_per_s": 2.42, "Vzz_1e21_V_per_m2": -5.52, "asymmetry": 0.36, "Vzz_axis": "at 14° to its shortest bond (to La)", "contact_hyperfine_field_T": null}, "Sb2": {"isomer_shift_mm_per_s": 1.3, "quadrupole_coupling_mm_per_s": -2.34, "Vzz_1e21_V_per_m2": 5.33, "asymmetry": 0.72, "Vzz_axis": "at 82° to its shortest bond (to La)", "contact_hyperfine_field_T": null}}, "mean_isomer_shift_mm_per_s": 1.29}, "structure": {"cell": {"a": 13.15, "b": 9.295, "c": 9.302, "beta": 133.96}, "sites": [["La", "4c", 0.0759, 0, 0.4011], ["La", "4c", 0.0814, 0.6163, 0.2769], ["La", "4c", 0.161, 0.3748, 0.7135], ["La", "4c", 0.1916, 0.228, 0.1386], ["Sb", "2a", 0, 0.9195, 0], ["Sb", "4c", 0.2437, 0.5548, 0.1098], ["P", "2b", 0, 0.6887, 0.5], ["P", "4c", 0.128, 0.3053, 0.3737]], "relaxed_in": "r²SCAN+rVV10", "starting_structure": "a guess, made by putting other elements into another crystal's structure, and relaxing or resizing it with learned potentials"}, "ground_state": {"method": "r²SCAN+rVV10", "program": "dft", "energy_above_hull_meV_per_atom": 61, "magnetic_order": "ferromagnetic", "kind_of_order_is_decided_in_this_method": false}, "notes_on_the_results": {"notes": ["At Sb1 the calculation gives a contact hyperfine field of +0.2 T, counted as positive along the crystal's net spin moment.", "At Sb2 the calculation gives a contact hyperfine field of −0.1 T, counted as positive along the crystal's net spin moment.", "By Löwdin's projections, Sb1's valence shell holds 1.50 s and 3.78 p electrons, of which the p orbital along the axis of Vzz holds 1.28 electrons, and the two across it 1.25 each on average; Sb2's valence shell holds 1.49 s and 3.79 p electrons, of which the p orbital along the axis of Vzz holds 1.26 electrons, and the two across it 1.26 each on average. These counts move charge from anions to cations, so they compare only between sites with like neighbours, and to about 0.03 electron. In our tests an imbalance of under 0.2 electron followed the gradient poorly. In a few test crystals an s electron was worth about −19 mm/s of shift, and a p electron +1.", "The remaining notes are on the crystal's structure and ground state.", "The magnetic order is undecided, since a rougher run with opposed spins, which are slight within the atomic spheres, ended near or below parallel spins and wasn't followed up. DFT often gives a metal weak moments that the real one lacks, so this one's may not be real."]}, "run_times": {"this_property": ["r²SCAN+rVV10 single point with electric field gradients, 2 runs (14 atoms, spin-polarised): 5.1 min (6×6×6 k-mesh) and 8.4 min (500 k-points) on 16 vCPUs (Intel Xeon).", "r²SCAN+rVV10 single point (14 atoms, 6×6×6 k-mesh, spin-polarised): 7.3 min on 16 vCPUs (Intel Xeon).", "Together these used 5.6 vCPU-hours."]}}